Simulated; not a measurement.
{"formula": "C2H8N2O7V2Zn2", "space_group": "P2_1", "property": "spontaneous polarisation and its reversal", "method": {"name": "r²SCAN+U+rVV10 (U = 1 eV on V), with a search for a non-polar structure from which the Berry phase could be followed, at 0 K", "program": "The DFT code, with our own scripts for that search", "known_error": "The error of these figures isn't known, since our tests against measurement counted no such run."}, "notes": ["Of six far references that were found, DFT was given only the one that a learned potential, PET-OMat, chose after relaxing each itself. No value here is the potential's.", "References were sought only in the crystal's primitive cell. An antipolar order that needs a larger cell wasn't tried, and could lie far lower, even below the crystal.", "The search can miss a real ferroelectric, as in our tests it did NaNO₂, which reverses by turning its groups.", "The remaining notes are on the crystal's structure and ground state.", "In our tests on oxides, the gap in r²SCAN with a U missed measured ones by 0.5 eV on average, and was about as often too wide as too narrow."], "caution": "Some of these results are doubtful; see the notes after them.", "structure": {"cell": {"a": 7.017, "b": 8.502, "c": 8.087, "beta": 111.64}, "sites": [["N", "2a", 0.0341, 0, 0.3642], ["N", "2a", 0.4139, 0.2883, 0.9686], ["H", "2a", 0.0368, 0.6038, 0.6281], ["H", "2a", 0.0456, 0.2691, 0.723], ["H", "2a", 0.1241, 0.9701, 0.4913], ["H", "2a", 0.1951, 0.3502, 0.609], ["H", "2a", 0.2104, 0.4702, 0.9687], ["H", "2a", 0.3244, 0.1893, 0.9479], ["H", "2a", 0.3838, 0.5149, 0.8628], ["H", "2a", 0.483, 0.7698, 0.0915], ["Zn", "2a", 0.2248, 0.0339, 0.2326], ["Zn", "2a", 0.4562, 0.8138, 0.7674], ["V", "2a", 0.024, 0.8971, 0.8048], ["V", "2a", 0.3855, 0.632, 0.3974], ["C", "2a", 0.1223, 0.3757, 0.7047], ["C", "2a", 0.2837, 0.4239, 0.881], ["O", "2a", 0.1201, 0.2651, 0.1447], ["O", "2a", 0.1425, 0.5406, 0.3431], ["O", "2a", 0.1574, 0.8044, 0.6949], ["O", "2a", 0.19, 0.9879, 0.9875], ["O", "2a", 0.356, 0.811, 0.3116], ["O", "2a", 0.4739, 0.0263, 0.6915], ["O", "2a", 0.4913, 0.1422, 0.3706]], "relaxed_in": "r²SCAN+U+rVV10 (U = 1 eV on V)", "starting_structure": "a measured one from the Crystallography Open Database"}, "values": {"spontaneous_polarisation_μC_per_cm2": null, "switching_barrier_upper_bound_meV_per_atom": null, "polar_well_depth_upper_bound_meV_per_atom": null, "ideal_switching_field_upper_bound_MV_per_cm": null}, "ground_state": {"method": "r²SCAN+U+rVV10", "program": "dft", "energy_above_hull_meV_per_atom": 89, "magnetic_order": "none"}, "notes_on_the_results": {"notes": ["Those differ slightly, which adds to the error of any difference between the runs, and can by itself fail a check.", "This run failed a check, so its figures are only in these notes, as calculated, and aren't given as values. The non-polar structure that was found is so distant that, without a firm path to it, it says little of the polar well.", "No polarisation or barrier is given. The reference is a non-polar structure halfway to the reversed crystal, but on the way to it the gap closes, or falls under 0.15 eV, in r²SCAN+U+rVV10 (whose gaps are usually too narrow). Each atom is taken straight to a nearby place of its kind in the reversed copy, so routes on which a group turns far, and most on which layers slide, aren't tried.", "Relaxed with its symmetry held, the reference has space group C222_1, and came out 317 meV per atom above the crystal.", "With its own axes and origin, it has a = 9.317 Å, b = 13.681 Å and c = 7.016 Å, with N at 4a (0.0475, 0, 0), N at 4b (0, 0.6306, 0.25), H at 8c (0.0452, 0.1179, 0.1584), H at 8c (0.081, 0.4134, 0.7028), H at 8c (0.126, 0.4558, 0.3984), H at 8c (0.2032, 0.1343, 0.8039), Zn at 4a (0.8515, 0, 0), Zn at 4b (0, 0.778, 0.25), V at 8c (0.1175, 0.3581, 0.0471), C at 4a (0.1746, 0, 0), C at 4a (0.3163, 0, 0), O at 4a (0.6527, 0, 0), O at 4b (0, 0.1603, 0.25), O at 4b (0, 0.3598, 0.25), O at 8c (0.1448, 0.245, 0.9757) and O at 8c (0.1768, 0.1342, 0.67).", "The reference lies so high that it says little of how firmly the crystal is polar, and no depth is given for the polar well.", "The search found only far references, which take a large shear, or a shift of over 1.2 Å for some atom or 0.56 Å as a root mean square. A real crystal may well not switch by so long a route."]}, "run_times": {"this_property": ["The learned potential PET-OMat, screening of polarisation-switching paths (46 atoms, 6 paths): 1.9 min on 4 vCPUs (Intel Xeon).", "r²SCAN+U+rVV10 relaxation, 3 runs (46 atoms): from 25 s (90 k-points, 2 steps) to 90 s (3×3×3 k-mesh, 27 steps) on 16 vCPUs, summing to 2.4 min.", "r²SCAN+U+rVV10 single point with band energies, 6 runs (46 atoms, 90 k-points): from 17 s (bands at 13 k-points) to 63 s (bands at 71 k-points) on 16 vCPUs, summing to 3.6 min.", "r²SCAN+U+rVV10 single point with Berry-phase polarisation, 6 runs (46 atoms, 4×4×4 k-mesh): 17 to 42 s each on 16 vCPUs, summing to 2.8 min.", "r²SCAN+U+rVV10 single point with Berry-phase polarisation (46 atoms, 4×4×4 k-mesh): 75 s on 16 vCPUs (AMD EPYC).", "r²SCAN+U+rVV10 single point with Berry-phase polarisation, stopped by an error, 2 runs (46 atoms, 4×4×4 k-mesh): 2.3 to 3.0 min each on 16 vCPUs (Intel Xeon).", "Together these used 4.2 vCPU-hours."]}}